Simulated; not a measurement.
{"formula": "MgNiBN", "space_group": "P4/nmm", "property": "optical response and colour of a metal", "method": {"name": "r²SCAN", "program": "dft", "known_error": "In our tests on 21 metals, its reflectance near 633 nm missed the measured one by 4 percentage points in the median, but by 19 to 28 in copper, TiN and AuAl₂, and in an earlier test by 38 in VN."}, "notes": ["The spectrum is that of independent particles, without local fields or spin–orbit coupling. The free electrons' damping isn't calculated, but taken as 0.1 eV. The transitions between bands are smeared by 0.1 eV, and their lifetimes, which would smooth peaks and dips, are left out.", "The lowest plasmon is taken as the first energy at which ε₁ rises through zero with an ε₂ under 2, or under 5 if that zero is sharp. The strongest peak of energy loss can lie far higher. Over 8 eV ε₁ often grazes zero, so the plasmon can be many eV wide, and another zero could have counted. Its energy hasn't been tested against measurement."], "caution": "The crystal's structure or ground state is in some doubt; see the notes after the results.", "structure": {"origin_choice": 2, "cell": {"a": 3.283, "c": 7.362}, "sites": [["Mg", "2c", 0.25, 0.25, 0.3589], ["Ni", "2a", 0.75, 0.25, 0], ["B", "2c", 0.25, 0.25, 0.8326], ["N", "2c", 0.25, 0.25, 0.6447]], "relaxed_in": "r²SCAN", "starting_structure": "a calculated one from the Alexandria database"}, "values": {"unscreened_plasma_energy_of_free_electrons_eV": 2.33, "least_unscreened_plasma_energy_over_polarisations_eV": 0.64, "polarisation_of_plasmon_and_onset": "across c", "lowest_plasmon_eV": 14.45, "interband_onset_eV": null, "reflectance_percent": {"450 nm": 43, "550 nm": 43, "633 nm": 41, "650 nm": 40}, "permittivity_at_633_nm": {"ε1": 7.5, "ε2": 10}, "interband_ε2": {"0.5 eV": 50, "0.75 eV": 18, "1 eV": 6.7, "1.25 eV": 5.3, "1.5 eV": 4.5, "2 eV": 10, "3 eV": 8.5, "5 eV": 6.1}, "colour_CIELAB": {"L*": 72, "a*": -1, "b*": 0, "C*": 1}, "sunlight_absorbed_by_an_opaque_piece_percent": 57, "daylight_through_a_10_nm_film_percent": 35, "width_of_hyperbolic_range_eV": 0.37, "absorption_of_a_small_sphere_in_water_um2_per_um3": {"400 to 700 nm": 18, "700 to 1350 nm": 8.4}, "mean_interband_ε2_from_800_to_2500_nm": 13}, "ground_state": {"method": "r²SCAN", "program": "dft", "energy_above_hull_meV_per_atom": 65, "magnetic_order": "none"}, "notes_on_the_results": {"notes": ["A reflectance is a flat surface's at normal incidence, and the colour is that of its mirror reflection in daylight. They and ε are means over polarisations. The film is free-standing, and the sunlight is AM1.5G. The sphere is far smaller than the wavelength, and a value for a range is a mean over photon energy.", "The crystal is so anisotropic that the film is calculated from the whole tensor of ε, and not from its mean. The film's value is the daylight that passes through flat grains which are much wider than the wavelength, averaged over all their orientations, for unpolarised light that falls face on. A single crystal 10 nm thick would pass 32 to 40%, depending on its orientation. A film whose grains are far smaller than its thickness would pass 36%, by Bruggeman's effective medium. We haven't tested either model of the grains against a measured film, and grains of a size between them can give a value outside both.", "The free electrons' plasma energy is 2.33 eV (2.8 across c and 0.6 along c). The plasmon is given for light polarised across c, where the crystal conducts best. That polarisation's ε₁ first rises through zero at 1.41 eV, but with an ε₂ of 6.9 that is too damped to count as a plasmon. The lowest zero that is sharp, or has little loss, is the plasmon at 14.45 eV.", "Up to 8 eV, the mean ε₂ of the transitions between bands has a local peak of 10 at 2.7 eV. For light polarised across c, the ε₂ of the transitions between bands is already over 1 at 0.3 eV, the lowest energy that is looked at, so no onset is given. A clear window, in which it stays under 1 just above the plasmon, is looked for only where the plasmon lies under 5 eV.", "At 633 nm, depending on the polarisation, it reflects 45% across c and 35% along c, a contrast of 10 points.", "Between 0.5 and 5 eV, a small sphere of it in water absorbs with its most prominent peak at 1.31 eV, where its cross-section for each volume is 12 μm² per μm³ and ε is −1.9 + 7.4i for the polarisation that absorbs most. By 5 eV that cross-section has risen further, to 52. The sphere's plasmon needs ε₁ near −3.5 and a small ε₂.", "From 0.69 eV to 1.06 eV the crystal is hyperbolic: ε₁ is negative for one polarisation and positive for another, and in both larger in size than ε₂. The loss matters least at 0.92 eV, where ε is −18 + 13i across c and 10 + 2.2i along c. Its lower end is set by the negative ε₁, and just beyond it ε is −36 + 36i across c. Its upper end is set by the negative ε₁, and just beyond it ε is −8.9 + 9.0i across c.", "The remaining notes are on the crystal's structure and ground state.", "The ground state's bands, in r²SCAN, touch or overlap only slightly, and that functional can close a real gap."]}, "run_times": {"this_property": ["r²SCAN single point with independent-particle optics (8 atoms, 726 k-points, 363-point k-mesh for the optics, 75 bands, k·p interpolation between the k-points): 26 s on 4 vCPUs (AMD EPYC)."]}}